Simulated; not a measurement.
{"formula": "FeTiTaO6", "space_group": "P4_2nm", "property": "altermagnetism and spin splitting", "method": {"name": "r²SCAN+U (U = 2.5 eV on Fe and 1.4 eV on Ti)", "program": "dft", "known_error": "Its classing of a given order agreed with a second analysis for all 137 antiferromagnets in our tests, so it is as sure as the calculated order and structure."}, "notes": ["These values belong to the calculated collinear order, which may well not be the real one, and another order would have others.", "In the calculated order, spins are opposed in half of the Fe–Fe pairs at 4.65 Å and in half at 5.60 Å. The real crystal's pattern can be another.", "The values leave out spin–orbit coupling.", "The remaining notes are on the crystal's structure and ground state.", "In our tests on oxides, the gap in r²SCAN with a U missed measured ones by 0.5 eV on average, and was about as often too wide as too narrow.", "r²SCAN+U can choose the wrong magnetic order, or give one to a crystal that really has none."], "values": {"is_altermagnet": false, "largest_spin_moment_within_a_sphere_μB": 4.02, "best_other_order_less_best_altermagnet_meV_per_magnetic_atom": -9.0}, "structure": {"cell": {"a": 4.654, "c": 9.057}, "sites": [["Fe", "2a", 0, 0, 0], ["Ti", "2a", 0, 0, 0.3319], ["Ta", "2a", 0, 0, 0.6661], ["O", "4c", 0.1928, 0.1928, 0.4977], ["O", "4c", 0.1971, 0.1971, 0.1698], ["O", "4c", 0.2004, 0.2004, 0.8282]], "relaxed_in": "r²SCAN+U (U = 2.5 eV on Fe and 1.4 eV on Ti)", "starting_structure": "a calculated one from the Materials Project"}, "ground_state": {"method": "r²SCAN+U", "program": "dft", "energy_above_hull_meV_per_atom": 14, "magnetic_order": "antiferromagnetic"}, "notes_on_the_results": {"notes": ["It isn't an altermagnet, since a translation takes one spin's atoms to the other's, which makes the two spins' bands the same at every k-point. Of the orders that were searched, the best altermagnet lies 9 meV per Fe higher. That compares the best order of each sort on the structure and k-points of the search's rougher runs, and so leaves out what each gains by relaxing."]}}